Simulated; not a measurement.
{"formula": "C12H8O2N4", "space_group": "C2/m", "property": "orbital make-up of the electronic states", "method": {"name": "r²SCAN+rVV10, with Löwdin's projections of the states", "program": "our DFT code", "known_error": "In our tests on 61 crystals, our DFT code and VASP agreed within 0.05 eV on a centre and 1 point on a share nine times in ten, but another choice of orbitals often changes a share by 10 to 60% of itself, and typically moves a centre by 0.1 eV, or by 0.3 for an early metal's d and 0.7 for a metal's p."}, "notes": ["Our DFT code projects the states on free atoms' orbitals, made orthogonal by Löwdin's method, and our own script averages over energy, so counts and shares are approximate.", "A shell's centre is the mean energy of the middle 80% of its filled states, over all its element's atoms, and its marks are the means around their 10% and 90% points. Its count includes its share of the bonds, so a formally empty shell has one too.", "Energies are from the valence-band top, and states are counted down to −12 eV. A shell may have gaps between its marks, so its centre is a mean and needn't be a level. Weight in a distant band can pull a mark far out, and the centre too.", "The shares of the highest filled and the lowest empty state are means over any states that are degenerate with them. Those within 0.3 eV can differ, since a flatter band nearby can outweigh that state.", "The rest of the states lies in shells that aren't named, such as most elements' outer s, or in no orbital, as between the atoms."], "caution": "Some of these results are doubtful; see the notes after them.", "values": {"filled_shells": {"C 2p": {"electrons_per_atom": 2.6, "centre_eV": -5.09, "lower_mark_eV": -9.6, "upper_mark_eV": -0.8}, "H 1s": {"electrons_per_atom": 0.7, "centre_eV": -6.35, "lower_mark_eV": -10.0, "upper_mark_eV": -4.2}, "O 2p": {"electrons_per_atom": 4.5, "centre_eV": -3.6, "lower_mark_eV": -7.1, "upper_mark_eV": -0.9}, "N 2p": {"electrons_per_atom": 3.2, "centre_eV": -4.7, "lower_mark_eV": -10.2, "upper_mark_eV": -0.9}}, "shares_within_0.3_eV_of_the_valence_band_top_percent": {"C 2p": 75, "N 2p": 21, "O 2p": 4, "the rest": 1}, "shares_within_0.3_eV_of_the_conduction_band_bottom_percent": {"C 2p": 63, "O 2p": 31, "N 2p": 4, "the rest": 2}, "shares_of_the_highest_filled_state_percent": {"C 2p": 79, "N 2p": 18, "O 2p": 2}, "shares_of_the_lowest_empty_state_percent": {"C 2p": 66, "O 2p": 31, "N 2p": 2, "the rest": 2}}, "structure": {"cell": {"a": 7.933, "b": 6.091, "c": 10.119, "beta": 99.57}, "sites": [["C", "4i", 0.0739, 0, 0.2942], ["C", "4i", 0.2115, 0, 0.4025], ["C", "4i", 0.3188, 0, 0.9754], ["C", "4i", 0.3551, 0, 0.3442], ["C", "4i", 0.3969, 0, 0.1046], ["C", "4i", 0.4116, 0, 0.8636], ["H", "4i", 0.062, 0, 0.704], ["H", "4i", 0.1805, 0, 0.9507], ["H", "4i", 0.2071, 0, 0.5085], ["H", "4i", 0.4892, 0, 0.3839], ["O", "4i", 0.334, 0, 0.748], ["N", "4i", 0.1266, 0, 0.177], ["N", "4i", 0.3013, 0, 0.2079]], "relaxed_in": "r²SCAN+rVV10", "starting_structure": "a measured one from the Crystallography Open Database"}, "ground_state": {"method": "r²SCAN+rVV10", "program": "our DFT code", "energy_above_hull_meV_per_atom": 347, "magnetic_order": "none"}, "notes_on_the_results": {"notes": ["What a shell has below the lowest energy that is counted, as in the 2s bands of N, O and F, is left out, so its count can be short. That limit may run through a band here, so the marks and centres of N 2p may depend on it.", "The remaining notes are on the crystal's structure and ground state.", "Its volume ends 6% smaller than in the measured structure from which it began. The calculation leaves out thermal and zero-point expansion.", "In our tests on crystals of molecules, so narrow a gap in r²SCAN+rVV10 was typically 25 to 40% narrower than HSE06's, which may itself be too narrow."]}, "run_times": {"this_property": ["Our DFT code, r²SCAN+rVV10 single point with density of states (26 atoms, 75 k-points, 864-point k-mesh for the density of states): 35 s on 16 vCPUs (AMD EPYC)."]}}